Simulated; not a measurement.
{"formula": "HfCo4Ru", "space_group": "F-43m", "property": "Bader charges", "method": {"name": "r²SCAN, with Bader's analysis of the density", "program": "our DFT code", "known_error": "In our tests on over 100 crystals, our DFT code's and VASP's mean charges of an element differed by 0.01 e in the median, and by about 0.3 e at most, in perchlorates, where our DFT code's match a calculation with all the electrons."}, "notes": ["A Bader charge is not an oxidation state: in a salt it's usually smaller, and in an alloy it also counts how the atoms share the space.", "Our own script averages the atoms' charges, and gives any maximum of the density on a bond between two like atoms of a non-metal or metalloid to those atoms.", "Electrons between the atoms, as in an electride, count as an atom's unless the density has a maximum there.", "The values leave out spin–orbit coupling.", "The remaining notes are on the crystal's structure and ground state.", "r²SCAN puts the magnetic metals Cr, Fe and Co too low in energy beside many of their compounds, so one that has been made can seem unstable, most of all where that element is among its competing phases.", "The magnetic orders were compared without spin–orbit coupling, which is strong on Ru, and can change which is lowest.", "r²SCAN can give a metal moments that are too large, or that the real one lacks, and can choose the wrong order."], "structure": {"cell": {"a": 6.744}, "sites": [["Hf", "4a", 0, 0, 0], ["Co", "16e", 0.6257, 0.6257, 0.6257], ["Ru", "4c", 0.25, 0.25, 0.25]], "relaxed_in": "r²SCAN", "starting_structure": "a calculated one from the Alexandria database"}, "values": {"mean_charges_e": {"Hf": 1.65, "Co": -0.27, "Ru": -0.59}, "mean_basin_volumes_Å3": {"Hf": 12.4, "Co": 11.7, "Ru": 17.4}}, "ground_state": {"method": "r²SCAN", "program": "our DFT code", "energy_above_hull_meV_per_atom": 102, "magnetic_order": "ferromagnetic"}, "run_times": {"this_property": ["Our DFT code, r²SCAN single point with Bader charges (6 atoms, 11×11×11 k-mesh, spin-polarised): 56 s on 4 vCPUs (Intel Xeon)."]}}